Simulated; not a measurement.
{"formula": "Ba2RhGa", "space_group": "R3m", "property": "magnetic ground state among collinear orders", "method": {"name": "r²SCAN+rVV10", "program": "dft", "known_error": "On metals with no moment on V to Ni or in an f shell in our tests, it told rightly whether a magnet has a net moment or is an antiferromagnet in 4 of 7, gave moments to 7 of 18 that have no magnetic order, and made weak magnets' moments several times too large. Its competing phases and elements may have used one too. Put on one zero, their energies agreed within 0.13 meV per atom in nine of ten, but about one magnetic run in fifty ended in another state."}, "notes": ["The polarisation is averaged over about 0.1 eV."], "caution": "Some of these results are doubtful; see the notes after them.", "values": {"magnetic_order": "ferromagnetic", "kind_of_order_is_decided_in_this_method": false, "net_moment_μB_per_formula_unit": 0.38, "magnetisation_T": 0.03, "spin_polarisation_at_fermi_level_percent": 7, "list_of_orders": [{"order": "parallel spins", "energy_meV_per_magnetic_atom": 0}, {"order": "no moments", "energy_meV_per_magnetic_atom": 5.4}]}, "structure": {"cell": {"a": 4.381, "c": 26.197}, "sites": [["Ba", "3a", 0, 0, 0], ["Ba", "3a", 0, 0, 0.1677], ["Rh", "3a", 0, 0, 0.4168], ["Ga", "3a", 0, 0, 0.7505]], "relaxed_in": "r²SCAN+rVV10", "starting_structure": "a calculated one from the Open Quantum Materials Database"}, "ground_state": {"method": "r²SCAN+rVV10", "program": "dft", "energy_above_hull_meV_per_atom": 22}, "notes_on_the_results": {"notes": ["By their coarse meshes of k-points, the list's energies can be several meV off.", "The crystal's relaxation began in space group Cm with 4 atoms in the primitive cell, and ended within 0.03 Å of the higher symmetry of space group R3m.", "The magnetic order is undecided, since no order with opposed spins was tried. The values are for parallel spins. The moment lies between the atoms. DFT often gives a metal weak moments that the real one lacks, so this one's may not be real.", "This is the lowest state found from two collinear starts. The list's distances and energies, per Rh, are from rougher runs with fewer k-points, on the structure relaxed from parallel spins. With the two compared states relaxed and with the full k-points, the best other state lies 3.2 meV per Rh higher. Most of the moment lies outside the spheres of the atoms that count as magnetic, so these energies aren't couplings between those atoms' spins."]}}